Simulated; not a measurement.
{"formula": "MgHfB4", "space_group": "P6/mmm", "property": "electric field gradients and quadrupole couplings", "method": {"name": "r²SCAN", "program": "dft", "known_error": "In our tests on 74 crystals, 83 quadrupole couplings of various elements lay typically 10% from the measured ones, and within 25% four times in five, though small ones can be far off."}, "notes": ["The gradients are for atoms at rest. Vzz is the tensor's principal value of largest size. A coupling is the size of eQVzz/h, for the isotope's tabulated quadrupole moment Q (Stone, IAEA, INDC(NDS)-0833, 2021).", "Spin–orbit coupling is left out, which can move the gradients at and beside Hf. In our tests it moved some heavy elements' by next to nothing, and Bi's in Bi₂Se₃ by over half."], "caution": "Some of these results are doubtful; see the notes after them.", "values": {"sites": {"Mg": {"Vzz_1e21_V_per_m2": 0.13, "asymmetry": 0.0, "isotope": "25Mg", "quadrupole_coupling_size_MHz": 0.608, "highest_NQR_line_MHz": 0.182}, "Hf": {"Vzz_1e21_V_per_m2": 13.6, "asymmetry": 0.0, "isotope": "177Hf", "quadrupole_coupling_size_MHz": 1110, "highest_NQR_line_MHz": 238}, "B": {"Vzz_1e21_V_per_m2": 0.8, "asymmetry": 0.0, "Vzz_axis": "along c", "isotope": "11B", "quadrupole_coupling_size_MHz": 0.784, "highest_NQR_line_MHz": 0.392}}}, "structure": {"cell": {"a": 3.109, "c": 7.04}, "sites": [["Mg", "1a", 0, 0, 0], ["Hf", "1b", 0, 0, 0.5], ["B", "4h", "1/3", "2/3", 0.254]], "relaxed_in": "r²SCAN", "starting_structure": "a calculated one, made by putting other elements into a structure from the Materials Project or the Crystallography Open Database and relaxing it with the learned potential PET-OMat"}, "ground_state": {"method": "r²SCAN", "program": "dft", "energy_above_hull_meV_per_atom": 29, "magnetic_order": "none"}, "notes_on_the_results": {"notes": ["By Löwdin's projections, B's p orbital along the axis of Vzz holds 0.96 electrons, and the two across it 0.91 each on average. These counts move charge from anions to cations, so they compare only between sites with like neighbours, and to about 0.03 electron. In our tests an imbalance of under 0.2 electron followed the gradient poorly.", "At Mg and Hf, a coarser mesh of k-points may change the gradient by up to a quarter, or by 0.04 × 10²¹ V/m² where it is small."]}, "run_times": {"this_property": ["r²SCAN single point with electric field gradients, 2 runs (6 atoms): 9 s (3,600 k-points) and 17 s (8,112 k-points) on 4 vCPUs (AMD EPYC).", "r²SCAN single point (6 atoms, 1,792 k-points): 7 s on 4 vCPUs (AMD EPYC).", "Together these used 2.2 vCPU-minutes."]}}